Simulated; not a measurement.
{"series": "a proton that crosses the interface in a stack of Al₂O₃ on As-terminated In₀.₅Ga₀.₅As(001)", "what_changes": "the site", "about": "These values are gathered from the members' own records, and the series may have further members that aren't given here. A pair of members is compared in the methods that have both. The methods disagree on it if two put it in opposite orders, each by more than any stated margin, and it's otherwise too close to tell if one is within that margin. Signs are counted likewise. A percentage is null where the mean size is within the margin. Agreement between methods doesn't show that they're right.", "quantities": [{"quantity": "the barrier from the start, in eV", "methods_and_checks": ["Plane-wave PAW DFT, with waves that fade out about a cutoff of 510 eV and end at 561, the one k-point (¼, ¼, ¼) and 0.01 eV of Gaussian smearing. A learned potential proposed each route, and r²SCAN and HSE06 each relaxed its ends and its elastic band, unless a member's note says otherwise. The other hybrids are single points on HSE06's path, and the other functionals on r²SCAN's. Each member has its own lowest route, so the partner atoms can differ, as well as what the series changes. A route has a start and an end. Each is this route's own local minimum, with the reactants or the products side by side, and their lowest form can lie well under it. Against 10 measured activation energies of H₂'s reaction with dangling bonds and of the H's loss, with zero-point terms, HSE06 was 0.35 eV off on average (16% of their size). That missed our marks, but beat predicting no change between like cases. The others' mean misses were: HISS 0.36 eV (17%), r²SCAN 0.39 eV (18%). At the Si and Ge of a channel, its barriers counted from H₂ in the gas were on average 0.33 eV too low (21%), and its energies to free an H atom 0.48 eV too high (18%). Some of the measured barriers count from H₂ dissolved in the oxide, which could move that first error by 0.1 eV (6%) either way. Those are all in Si, SiGe, SiC or SiO₂, and no other material's, passivant's or step's energy was checked. On Al₂O₃ on As-terminated In₀.₅Ga₀.₅As(001): Its faces' As was allowed to bond to the film's metal but not to O, which sets a large dipole. Seven As atoms there are threefold. In HSE06 the film's bands, and probably its defects' levels with them, lie 1.7 eV lower against the channel than on a cation-terminated (001) face, and the barrier for electrons is 1.1 eV in place of 2.8. Measured barriers are nearer the latter."], "members": [{"member": "one of the stack's own O atoms, at O201, 1.5 Å into the amorphous Al₂O₃ from interface 1, the upper As-terminated (001) face of In₀.₅Ga₀.₅As under Al₂O₃", "note": "In HSE06 and r²SCAN the program warned that an end may lie above its minimum, which would make the barrier from it too low. In HSE06 the path passes a well of at least 0.64 eV, so it is more than one step, and only one of its tops was climbed. In HSE06 the path dips at least 0.64 eV under its start on that side of the top, so the barrier from that dip is higher. In r²SCAN the path passes a well of at least 0.63 eV, so it is more than one step, and only one of its tops was climbed. In r²SCAN the path dips at least 0.61 eV under its start on that side of the top, so the barrier from that dip is higher. In r²SCAN another route's start, with the reactants placed otherwise, lies 0.07 eV under this one's, so the barrier from there is that much higher.", "HSE06": 0.41, "HISS": 0.51, "r²SCAN": 0.44}, {"member": "one of the stack's own O atoms, at O246, 1.0 Å into the amorphous Al₂O₃ from interface 1, the upper As-terminated (001) face of In₀.₅Ga₀.₅As under Al₂O₃", "HSE06": 0.7, "HISS": 0.88, "r²SCAN": 0.69}], "agreement": {"margin": 0.05, "all methods": {"on_each_member's_sign": {"agree": 2, "disagree": 0}, "on_each_pair's_order": {"agree": 1, "disagree": 0}}, "HISS against HSE06": {"on_each_member's_sign": {"agree": 2, "disagree": 0}, "on_each_pair's_order": {"agree": 1, "disagree": 0}, "mean_difference": 0.14, "mean_absolute_difference_as_percent_of_the_mean_size": 25.2, "mean_absolute_difference_in_changes_between_members_as_percent_of_their_mean_size": 27.6}, "r²SCAN against HSE06": {"on_each_member's_sign": {"agree": 2, "disagree": 0}, "on_each_pair's_order": {"agree": 1, "disagree": 0}, "mean_difference": 0.01, "mean_absolute_difference_as_percent_of_the_mean_size": 3.6, "mean_absolute_difference_in_changes_between_members_as_percent_of_their_mean_size": 13.8}}}, {"quantity": "the reverse barrier, in eV", "methods_and_checks": ["Plane-wave PAW DFT, with waves that fade out about a cutoff of 510 eV and end at 561, the one k-point (¼, ¼, ¼) and 0.01 eV of Gaussian smearing. A learned potential proposed each route, and r²SCAN and HSE06 each relaxed its ends and its elastic band, unless a member's note says otherwise. The other hybrids are single points on HSE06's path, and the other functionals on r²SCAN's. Each member has its own lowest route, so the partner atoms can differ, as well as what the series changes. A route has a start and an end. Each is this route's own local minimum, with the reactants or the products side by side, and their lowest form can lie well under it. Against 10 measured activation energies of H₂'s reaction with dangling bonds and of the H's loss, with zero-point terms, HSE06 was 0.35 eV off on average (16% of their size). That missed our marks, but beat predicting no change between like cases. The others' mean misses were: HISS 0.36 eV (17%), r²SCAN 0.39 eV (18%). At the Si and Ge of a channel, its barriers counted from H₂ in the gas were on average 0.33 eV too low (21%), and its energies to free an H atom 0.48 eV too high (18%). Some of the measured barriers count from H₂ dissolved in the oxide, which could move that first error by 0.1 eV (6%) either way. Those are all in Si, SiGe, SiC or SiO₂, and no other material's, passivant's or step's energy was checked. On Al₂O₃ on As-terminated In₀.₅Ga₀.₅As(001): Its faces' As was allowed to bond to the film's metal but not to O, which sets a large dipole. Seven As atoms there are threefold. In HSE06 the film's bands, and probably its defects' levels with them, lie 1.7 eV lower against the channel than on a cation-terminated (001) face, and the barrier for electrons is 1.1 eV in place of 2.8. Measured barriers are nearer the latter."], "members": [{"member": "one of the stack's own O atoms, at O201, 1.5 Å into the amorphous Al₂O₃ from interface 1, the upper As-terminated (001) face of In₀.₅Ga₀.₅As under Al₂O₃", "note": "In HSE06 and r²SCAN the program warned that an end may lie above its minimum, which would make the barrier from it too low. In HSE06 the path passes a well of at least 0.64 eV, so it is more than one step, and only one of its tops was climbed. In HSE06 the path dips at least 0.64 eV under its start on that side of the top, so the barrier from that dip is higher. In r²SCAN the path passes a well of at least 0.63 eV, so it is more than one step, and only one of its tops was climbed. In r²SCAN the path dips at least 0.61 eV under its start on that side of the top, so the barrier from that dip is higher. In r²SCAN another route's start, with the reactants placed otherwise, lies 0.07 eV under this one's, so the barrier from there is that much higher.", "HSE06": 0.97, "HISS": 0.99, "r²SCAN": 0.88}, {"member": "one of the stack's own O atoms, at O246, 1.0 Å into the amorphous Al₂O₃ from interface 1, the upper As-terminated (001) face of In₀.₅Ga₀.₅As under Al₂O₃", "HSE06": 0.51, "HISS": 0.63, "r²SCAN": 0.43}], "agreement": {"margin": 0.05, "all methods": {"on_each_member's_sign": {"agree": 2, "disagree": 0}, "on_each_pair's_order": {"agree": 1, "disagree": 0}}, "HISS against HSE06": {"on_each_member's_sign": {"agree": 2, "disagree": 0}, "on_each_pair's_order": {"agree": 1, "disagree": 0}, "mean_difference": 0.07, "mean_absolute_difference_as_percent_of_the_mean_size": 9.5, "mean_absolute_difference_in_changes_between_members_as_percent_of_their_mean_size": 21.7}, "r²SCAN against HSE06": {"on_each_member's_sign": {"agree": 2, "disagree": 0}, "on_each_pair's_order": {"agree": 1, "disagree": 0}, "mean_difference": -0.085, "mean_absolute_difference_as_percent_of_the_mean_size": 11.5, "mean_absolute_difference_in_changes_between_members_as_percent_of_their_mean_size": 2.2}}}, {"quantity": "the reaction energy, in eV", "methods_and_checks": ["Plane-wave PAW DFT, with waves that fade out about a cutoff of 510 eV and end at 561, the one k-point (¼, ¼, ¼) and 0.01 eV of Gaussian smearing. A learned potential proposed each route, and r²SCAN and HSE06 each relaxed its ends and its elastic band, unless a member's note says otherwise. The other hybrids are single points on HSE06's path, and the other functionals on r²SCAN's. Each member has its own lowest route, so the partner atoms can differ, as well as what the series changes. A route has a start and an end. Each is this route's own local minimum, with the reactants or the products side by side, and their lowest form can lie well under it. Against 10 measured activation energies of H₂'s reaction with dangling bonds and of the H's loss, with zero-point terms, HSE06 was 0.35 eV off on average (16% of their size). That missed our marks, but beat predicting no change between like cases. The others' mean misses were: HISS 0.36 eV (17%), r²SCAN 0.39 eV (18%). At the Si and Ge of a channel, its barriers counted from H₂ in the gas were on average 0.33 eV too low (21%), and its energies to free an H atom 0.48 eV too high (18%). Some of the measured barriers count from H₂ dissolved in the oxide, which could move that first error by 0.1 eV (6%) either way. Those are all in Si, SiGe, SiC or SiO₂, and no other material's, passivant's or step's energy was checked. On Al₂O₃ on As-terminated In₀.₅Ga₀.₅As(001): Its faces' As was allowed to bond to the film's metal but not to O, which sets a large dipole. Seven As atoms there are threefold. In HSE06 the film's bands, and probably its defects' levels with them, lie 1.7 eV lower against the channel than on a cation-terminated (001) face, and the barrier for electrons is 1.1 eV in place of 2.8. Measured barriers are nearer the latter."], "members": [{"member": "one of the stack's own O atoms, at O201, 1.5 Å into the amorphous Al₂O₃ from interface 1, the upper As-terminated (001) face of In₀.₅Ga₀.₅As under Al₂O₃", "note": "In HSE06 and r²SCAN the program warned that an end may lie above its minimum, which would make the barrier from it too low. In HSE06 the path passes a well of at least 0.64 eV, so it is more than one step, and only one of its tops was climbed. In HSE06 the path dips at least 0.64 eV under its start on that side of the top, so the barrier from that dip is higher. In r²SCAN the path passes a well of at least 0.63 eV, so it is more than one step, and only one of its tops was climbed. In r²SCAN the path dips at least 0.61 eV under its start on that side of the top, so the barrier from that dip is higher. In r²SCAN another route's start, with the reactants placed otherwise, lies 0.07 eV under this one's, so the barrier from there is that much higher.", "HSE06": -0.57, "HISS": -0.47, "r²SCAN": -0.44}, {"member": "one of the stack's own O atoms, at O246, 1.0 Å into the amorphous Al₂O₃ from interface 1, the upper As-terminated (001) face of In₀.₅Ga₀.₅As under Al₂O₃", "HSE06": 0.19, "HISS": 0.25, "r²SCAN": 0.26}], "agreement": {"margin": 0.05, "all methods": {"on_each_member's_sign": {"agree": 2, "disagree": 0}, "on_each_pair's_order": {"agree": 1, "disagree": 0}}, "HISS against HSE06": {"on_each_member's_sign": {"agree": 2, "disagree": 0}, "on_each_pair's_order": {"agree": 1, "disagree": 0}, "mean_difference": 0.08, "mean_absolute_difference_as_percent_of_the_mean_size": 21.1, "mean_absolute_difference_in_changes_between_members_as_percent_of_their_mean_size": 5.3}, "r²SCAN against HSE06": {"on_each_member's_sign": {"agree": 2, "disagree": 0}, "on_each_pair's_order": {"agree": 1, "disagree": 0}, "mean_difference": 0.1, "mean_absolute_difference_as_percent_of_the_mean_size": 26.3, "mean_absolute_difference_in_changes_between_members_as_percent_of_their_mean_size": 7.9}}}]}